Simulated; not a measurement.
{"formula": "Rb2PbGeI6", "space_group": "Fm-3m", "property": "orbital make-up of the electronic states", "method": {"name": "r²SCAN+rVV10, with Löwdin's projections of the states", "program": "our DFT code", "known_error": "In our tests on 61 crystals, our DFT code and VASP agreed within 0.05 eV on a centre and 1 point on a share nine times in ten, but another choice of orbitals often changes a share by 10 to 60% of itself, and typically moves a centre by 0.1 eV, or by 0.3 for an early metal's d and 0.7 for a metal's p."}, "notes": ["Our DFT code projects the states on free atoms' orbitals, made orthogonal by Löwdin's method, and our own script averages over energy, so counts and shares are approximate.", "A shell's centre is the mean energy of the middle 80% of its filled states, over all its element's atoms, and its marks are the means around their 10% and 90% points. Its count includes its share of the bonds, so a formally empty shell has one too.", "Energies are from the valence-band top, and states are counted down to −17 eV. A shell may have gaps between its marks, so its centre is a mean and needn't be a level. Weight in a distant band can pull a mark far out, and the centre too.", "The shares of the highest filled and the lowest empty state are means over any states that are degenerate with them. Those within 0.3 eV can differ, since a flatter band nearby can outweigh that state.", "The rest of the states lies in shells that aren't named, such as most elements' outer s, or in no orbital, as between the atoms. Most metals' empty p shells aren't projected on, so their neighbours' counts and shares take in part of that weight.", "These states are calculated without spin–orbit coupling, which would split I 5p, Pb 6p and Rb 4p, and could mix or swap the make-up of the band edges.", "The remaining notes are on the crystal's structure and ground state.", "The ground state's two gaps alone don't show whether spin–orbit coupling has inverted the bands.", "Without spin–orbit coupling, the gap in r²SCAN+rVV10 of a compound of Pb, Bi or Po can be far wider than the real one, as it is in PbTe and Bi₂Te₃.", "With spin–orbit coupling a gap in r²SCAN+rVV10 is usually too narrow, unless the bands are inverted, so it needn't be nearer the real one than the gap without."], "caution": "Some of these results are doubtful; see the notes after them.", "structure": {"cell": {"a": 12.101}, "sites": [["Rb", "8c", 0.25, 0.25, 0.25], ["Pb", "4a", 0, 0, 0], ["Ge", "4b", 0.5, 0.5, 0.5], ["I", "24e", 0.2581, 0, 0]], "relaxed_in": "r²SCAN+rVV10", "starting_structure": "a calculated one from the Alexandria database"}, "values": {"filled_shells": {"Rb 4p": {"electrons_per_atom": 6.0, "centre_eV": -11.71, "lower_mark_eV": -11.7, "upper_mark_eV": -11.7}, "Pb 6s": {"electrons_per_atom": 1.9, "centre_eV": -7.95, "lower_mark_eV": -10.8, "upper_mark_eV": -2.2}, "Pb 6p": {"electrons_per_atom": 1.7, "centre_eV": null, "lower_mark_eV": null, "upper_mark_eV": -1.9}, "Ge 4s": {"electrons_per_atom": 1.9, "centre_eV": -7.32, "lower_mark_eV": -11.4, "upper_mark_eV": -1.2}, "Ge 4p": {"electrons_per_atom": 1.9, "centre_eV": null, "lower_mark_eV": null, "upper_mark_eV": -2.3}, "I 5p": {"electrons_per_atom": 5.4, "centre_eV": -2.42, "lower_mark_eV": -4.2, "upper_mark_eV": -1.5}}, "shares_within_0.3_eV_of_the_valence_band_top_percent": {"I 5p": 60, "Ge 4s": 18, "Pb 6s": 12, "Pb 6p": 5, "Ge 4p": 4, "the rest": 2}, "shares_within_0.3_eV_of_the_conduction_band_bottom_percent": {"Pb 6p": 40, "Ge 4p": 40, "I 5p": 6, "the rest": 15}, "shares_of_the_highest_filled_state_percent": {"I 5p": 66, "Ge 4s": 20, "Pb 6s": 14, "the rest": 1}, "shares_of_the_lowest_empty_state_percent": {"Pb 6p": 43, "Ge 4p": 41, "the rest": 15}}, "ground_state": {"method": "r²SCAN+rVV10", "program": "our DFT code", "energy_above_hull_meV_per_atom": 71, "magnetic_order": "none"}, "notes_on_the_results": {"notes": ["Part of Pb 6p lies far down, among the s bands, which pull its lower mark down to −12.8 eV, and can pull its centre too, which comes out at −4.75 eV, so neither is given as a value.", "Part of Ge 4p lies far down, among the s bands, which pull its lower mark down to −12.8 eV, and can pull its centre too, which comes out at −4.95 eV, so neither is given as a value.", "The highest energy at which Rb 4p holds most of the states is −11.69 eV, and the next band begins 2.15 eV above that.", "At the valence-band top the band is so light that few k-points lie near it, so the shares within 0.3 eV of it may be off by 10 points."]}, "run_times": {"this_property": ["Our DFT code, r²SCAN+rVV10 single point with density of states (10 atoms, 5×5×5 k-mesh, 8×8×8 k-mesh for the density of states): 15 s on 16 vCPUs (Intel Xeon)."]}}